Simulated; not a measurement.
{"formula": "Hf3Ni2CuZn3", "space_group": "P-62m", "property": "orbital make-up of the electronic states", "method": {"name": "r²SCAN, with Löwdin's projections of the states", "program": "our DFT code", "known_error": "In our tests on 61 crystals, our DFT code and VASP agreed within 0.05 eV on a centre and 1 point on a share nine times in ten, but another choice of orbitals often changes a share by 10 to 60% of itself, and typically moves a centre by 0.1 eV, or by 0.3 for an early metal's d and 0.7 for a metal's p."}, "notes": ["Our DFT code projects the states on free atoms' orbitals, made orthogonal by Löwdin's method, and our own script averages over energy, so counts and shares are approximate.", "A shell's centre is the mean energy of the middle 80% of its filled states, over all its element's atoms, and its marks are the means around their 10% and 90% points. Its count includes its share of the bonds, so a formally empty shell has one too.", "In our tests against measurement (in arXiv:1505.05245 and arXiv:2007.11150), r²SCAN put the d states of Zn and Cd 1.6 to 3.2 eV too high.", "Energies are from the Fermi level, and states are counted down to −12 eV, or −17 for Hf 5d and Zn 3d. A shell may have gaps between its marks, so its centre is a mean and needn't be a level. Weight in a distant band can pull a mark far out, and the centre too.", "Densities of states are of both spins, and are converged to about 5%, except beside narrow peaks and in dips. Those at the Fermi level are averaged over about 0.1 eV, so beside a steep edge they take in its tail.", "The rest of the states lies in shells that aren't named, such as most elements' outer s, or in no orbital, as between the atoms. Most metals' empty p shells aren't projected on, so their neighbours' counts and shares take in part of that weight.", "These states are calculated without spin–orbit coupling, which would split Hf 5d."], "values": {"filled_shells": {"Hf 5d": {"electrons_per_atom": 3.4, "centre_eV": -2.38, "lower_mark_eV": -5.5, "upper_mark_eV": -0.3}, "Ni 3d": {"electrons_per_atom": 8.8, "centre_eV": -2.41, "lower_mark_eV": -3.3, "upper_mark_eV": -1.4}, "Cu 3d": {"electrons_per_atom": 9.7, "centre_eV": -3.46, "lower_mark_eV": -4.4, "upper_mark_eV": -2.7}, "Zn 3d": {"electrons_per_atom": 9.9, "centre_eV": -7.31, "lower_mark_eV": -7.5, "upper_mark_eV": -7.0}}, "states_at_the_fermi_level_per_eV_per_atom": 0.63, "mean_states_per_eV_per_atom_in_ranges_from_the_fermi_level": {"−1.5 to 0 eV": 0.61, "−0.3 to 0 eV": 0.64, "0 to 0.3 eV": 0.5, "0 to 1.5 eV": 0.43}, "shares_at_the_fermi_level_percent": {"Hf 5d": 50, "Ni 3d": 13, "Cu 3d": 2, "Zn 3d": 1, "the rest": 34}, "states_at_the_fermi_level_per_eV_per_atom_of_its_element": {"Hf 5d": 0.96, "Ni 3d": 0.36, "Cu 3d": 0.1, "Zn 3d": 0.014}}, "structure": {"cell": {"a": 6.865, "c": 3.352}, "sites": [["Hf", "3f", 0.4126, 0, 0], ["Ni", "2d", "1/3", "2/3", 0.5], ["Cu", "1a", 0, 0, 0], ["Zn", "3g", 0.7404, 0, 0.5]], "relaxed_in": "r²SCAN", "starting_structure": "a calculated one from the Open Quantum Materials Database"}, "ground_state": {"method": "r²SCAN", "program": "our DFT code", "energy_above_hull_meV_per_atom": 0, "magnetic_order": "none"}, "notes_on_the_results": {"notes": ["Within 1.5 eV of the Fermi level the density of states, per eV and atom and averaged over about 0.1 eV, is highest (0.74) at +0.90 eV. It stays above half of that from +0.68 to +1.08 eV. Within 1.5 eV of the Fermi level it is lowest (0.22) at +1.25 eV."]}, "run_times": {"this_property": ["Our DFT code, r²SCAN single point with density of states (9 atoms, 396 k-points, 2,420-point k-mesh for the density of states): 84 s on 4 vCPUs (AMD EPYC)."]}}